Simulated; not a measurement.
{"formula": "HgCr2S4", "space_group": "Fd-3m", "property": "the optical frequencies, with the atoms that move in each", "method": {"name": "lattice dynamics at Γ, starting from the crystal as relaxed in r²SCAN", "program": "our DFT code", "run_in": "r²SCAN", "as_run": ["Our DFT code calculated the vibrations at Γ from displacements in r²SCAN, for the relaxed crystal, in its magnetic order."], "in_general": "The harmonic frequencies at the zone centre of the primitive cell are calculated in the ground state's own method and magnetic order, for a metal or an insulator. They leave out the longitudinal shift, anharmonicity and the rest of the zone, so they can't show that a crystal is stable. Against 15 or more crystals' measurements, r²SCAN's and HSE06's highest frequency was typically 2 or 3% off, more if soft. Our DFT code gives the force constants, or VASP the forces on displaced atoms, from which our own scripts take them. The scripts impose the crystal's symmetry and the acoustic sum rule, and find the modes."}, "notes": ["Our DFT code calculated the vibrations at Γ from displacements in r²SCAN, for the relaxed crystal, in its magnetic order."], "values": {"lowest_optical_vibration_at_Γ_in_cm⁻¹": 64, "highest_vibration_at_Γ_without_the_longitudinal_shift_in_cm⁻¹": 382}, "structure": {"origin_choice": 2, "cell": {"a": 10.295}, "sites": [["Hg", "8a", 0.125, 0.125, 0.125], ["Cr", "16d", 0.5, 0.5, 0.5], ["S", "32e", 0.2658, 0.2658, 0.2658]], "relaxed_in": "r²SCAN", "starting_structure": "a calculated one from the Materials Project"}, "notes_on_the_results": {"notes": ["Optical vibrations at Γ in cm⁻¹, each with the element that has the largest share of its kinetic energy: 64 (×3, 97% Hg), 73 (×3, 47% Hg), 132 (×3, 55% Cr), 207 (×2, 78% Cr), 234 (×3, 63% Cr), 234 (×3, 100% S), 252 (×2, 100% S), 267 (×3, 99% S), 293 (×2, 78% S), 296 (×3, 55% S), 303 (88% Cr), 318 (×3, 51% Cr), 331 (×3, 98% S), 358 (×3, 64% S), 375 (88% S), 382 (100% S). In a polar crystal these are the transverse frequencies.", "Each element's frequency in cm⁻¹, if one of its atoms moved in every primitive cell, all in step, with the other atoms held, as a root mean square over sites and directions: Hg 81, Cr 250 and S 280. The root mean square of all the frequencies at Γ, with the three acoustic ones as zero, is 252 cm⁻¹."]}, "run_times": {"this_calculation": ["Our DFT code, r²SCAN finite-difference Γ-point phonons with their ground state (14 atoms, 5×5×5 k-mesh, spin-polarised): 50 s on 16 vCPUs (AMD EPYC)."]}}